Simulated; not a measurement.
{"subject": "Diffusion of B as an interstitial, or on a site beside an interstitial Si atom, at charge +1, along the Σ13 (510)[001] symmetric tilt boundary of Si (diamond)", "series": ["Interstitials diffusing along the Σ13 (510)[001] symmetric tilt boundary of Si (diamond), in which the moving element or its charge changes", "Diffusion of B as an interstitial, or on a site beside an interstitial Si atom, at charge +1, along grain boundaries of Si (diamond), in which the boundary changes"], "method": "Plane-wave PAW r²SCAN, at a cutoff of 300 eV, with no spin–orbit coupling, zero-point energy, tunnelling or entropy. The periodic cell has 232 sites and one defect, 10.9 Å from its images. Its size is fixed, as are the atoms at its second boundary, 15.7 Å away. The perfect crystal's cell has 216 sites, and meshes that are about as dense. A learned potential proposed the defect's forms and the hops between them, some of several atoms at once, within about 4.5 Å of the boundary. An optimiser of ours then relaxed on r²SCAN's forces the forms that might be lowest, and the forms and saddles of the lowest routes, aiming at 0.03 eV/Å, on 4 k-points and with a Gaussian smearing of 0.01 eV. Those runs had no spin. Hops in which atoms pass from site to site in a ring round the cell were left out. Each relaxed hop was traced from end to end, in steps that move no atom by more than about 0.7 Å, so a short one may have no points but its ends and its top. No frequencies were calculated. Each energy is a single point on 4 k-points, with a search for lower electronic states, extrapolated from a smearing of 0.01 eV. In the hybrids that search is the program's lighter one. The other methods are such single points on r²SCAN's deciding structures, on 4 k-points, scaled to their own volume of Si: HSE06 (300 eV, lengths × 0.999), DD-PBE0 (300 eV, lengths × 1.0024) and PBEsol (300 eV, lengths × 0.9978). Lengths, charges and moments are r²SCAN's. DD-PBE0 is a dielectric-dependent hybrid, whose share of exact exchange, 0.085, is one over r²SCAN's electronic permittivity of the host. The cell's charge is fixed, on a uniform background, with no correction for its images. Levels are means over the k-points, counted from the perfect crystal's valence edge. One with little share near the defect is the host's. The cell's charge bends the bands, and so shifts them by tenths of an eV or more. A route is a chain of hops that carries B on without end, at least partly along the named direction, and its migration barrier is its highest point over that defect's lowest form. A guest and its vacancy or extra atom travel together, within about half the cell's width, so routes on which they part are left out. Each migration barrier counts from the lowest state in its own cell, so where the boundary binds the mover it can have a higher one than the crystal and still carry more.", "known_errors": "In random cases with a gap, a second search, twice as hard and on another potential, changed the easiest direction's value by 0.14 eV on average (10% of the mean value), and by over 0.1 eV in 2 of 12, and the other direction's by 0.05 eV on average (3% of the mean value), and by over 0.1 eV in 1 of 10. In tests, mostly of metals' grain boundaries, a new search in a cell of about twice the area changed the easiest direction's value by 0.15 eV on average (8% of the mean value), and by over 0.1 eV in 7 of 12, and the other direction's by 0.13 eV on average (6% of the mean value), and by over 0.1 eV in 3 of 11. One ordered boundary or interface at 0 K isn't a real one, which is more disordered and has many routes.", "lab_check": "Too few measurements could be compared to pass or fail our migration barriers in semiconductors. The mean error of r²SCAN was 1.39 eV for 5 activation energies of guests in polycrystalline Si, two of them of one guest (51% of their size, with 4 of ours too low). A dopant's measured one includes the cost of forming the defect that carries it, which a migration barrier doesn't. Counted instead from the dopant on its site, as we did only afterwards, As's two values are 30 and 33% too low.", "clean_boundary": {"method": "r²SCAN", "crystal": "diamond", "sigma": 13, "disorientation_deg": 22.62, "energy_J_m2": 0.705, "excess_volume_A": 0.25, "work_of_separation_J_m2": 2.79, "roomiest_hole_radius_A": 2.68, "roomiest_hole_radius_in_the_bulk_A": 2.36, "repeat_in_coincidence_cells": 1, "found_by": "A search of 2,244 trials on interatomic potentials, ranked by the learned PET-MAD, varied the grains' slide, the boundary's number of atoms and its repeat, at the crystal's composition. r²SCAN relaxed the lowest candidates, and this is the lowest of those that ended soundly, or the simplest that ties with it. Another form lies within 3% of its energy.", "parted_faces": "That work of separation is to the faces that its cut leaves. "}, "gap_of_the_perfect_crystal_eV": {"r²SCAN": 0.77, "HSE06": 1.13, "DD-PBE0": 0.99, "PBEsol": 0.47}, "in_the_perfect_crystal": [{"defect": "B as an interstitial, or on a site beside an interstitial Si atom", "searched": {"PET-MAD": {"starts": 104, "forms": 11, "paths": 162}, "r²SCAN": {"forms": 10, "paths": 4, "further_tops_looked_at": 15}}, "forms": [{"form": "A", "B": {"neighbours_A": {"Si": [2.02, 2.1, 2.25, 2.25, 2.25]}, "next_atom_beyond_those_A": 3.75, "Voronoi_volume_A3": 14.6, "from_the_nearest_Si_site_A": 0.05, "Bader_charge_e": -1.56}, "Si_atom_farthest_off_a_site": {"neighbours_A": {"B": [2.02]}, "next_atom_beyond_those_A": 2.51, "Voronoi_volume_A3": 14.7, "from_the_nearest_Si_site_A": 1.97}, "B_to_that_A": 2.02, "host_atoms_well_off_their_sites": 1, "levels": {"r²SCAN": {"highest_filled": {"eV": -0.17, "share_near_the_defect": 0.03}, "lowest_empty": {"eV": 0.86, "share_near_the_defect": 0.22}}, "HSE06": {"highest_filled": {"eV": -0.17, "share_near_the_defect": 0.04}, "lowest_empty": {"eV": 1.21, "share_near_the_defect": 0.22}}}, "over_the_lowest_form_eV": {"r²SCAN": 0.0}}, {"form": "B", "B": {"neighbours_A": {"Si": [1.86, 1.86]}, "next_atom_beyond_those_A": 3.12, "Voronoi_volume_A3": 21.3, "from_the_nearest_Si_site_A": 1.17, "Bader_charge_e": -1.3}, "levels": {"r²SCAN": {"highest_filled": {"eV": -0.17, "share_near_the_defect": 0.03}, "lowest_empty": {"eV": 0.77, "share_near_the_defect": 0.38}}}, "over_the_lowest_form_eV": {"r²SCAN": 0.65}}], "main_hops": [{"hop": 1, "between_forms": ["one that isn't listed", "A"], "atoms_that_move_A": [["Si", 1.64], ["B", 1.04]], "B_at_the_top": {"neighbours_A": {"Si": [1.9, 1.95, 2.08]}, "next_atom_beyond_those_A": 3.05, "Voronoi_volume_A3": 18.2, "Bader_charge_e": -1.8}, "levels": {"r²SCAN": {"highest_filled": {"eV": -0.17, "share_near_the_defect": 0.06}, "lowest_empty": {"eV": 0.41, "share_near_the_defect": 0.51}}}, "top_over_the_lowest_form_eV": {"r²SCAN": 0.67}}, {"hop": 2, "between_forms": ["B", "A"], "atoms_that_move_A": [["Si", 1.29], ["B", 1.13], ["Si", 0.89]], "B_at_the_top": {"neighbours_A": {"Si": [1.86, 1.93]}, "next_atom_beyond_those_A": 2.82, "Voronoi_volume_A3": 20.2, "Bader_charge_e": -1.34}, "levels": {"r²SCAN": {"highest_filled": {"eV": -0.17, "share_near_the_defect": 0.06}, "lowest_empty": {"eV": 0.83, "share_near_the_defect": 0.32}}, "HSE06": {"highest_filled": {"eV": -0.17, "share_near_the_defect": 0.06}, "lowest_empty": {"eV": 1.2, "share_near_the_defect": 0.3}}}, "top_over_its_two_ends_eV": {"r²SCAN": [0.09, 0.74]}, "top_over_the_lowest_form_eV": {"r²SCAN": 0.74}}], "lowest_route_in_any_direction": {"hops_in_a_repeat": 8, "repeat_A": 3.85, "highest_hop": 2, "migration_barrier_eV": {"r²SCAN": 0.74, "HSE06": 0.76, "DD-PBE0": 0.82, "PBEsol": 1.13}}}], "at_the_boundary": [{"defect": "B as an interstitial, or on a site beside an interstitial Si atom", "searched": {"PET-MAD": {"starts": 267, "forms": 148, "paths": 319}, "r²SCAN": {"forms": 45, "paths": 30, "further_tops_looked_at": 97}}, "forms": [{"form": "A", "B": {"height_A": 0.63, "neighbours_A": {"Si": [1.98, 2.01, 2.02, 2.04, 2.06]}, "next_atom_beyond_those_A": 3.55, "Voronoi_volume_A3": 13.8, "from_the_nearest_Si_site_A": 1.9}, "levels": {"r²SCAN": {"highest_filled": {"eV": -0.38, "share_near_the_defect": 0.07}, "lowest_empty": {"eV": 0.61, "share_near_the_defect": 0.34}}, "HSE06": {"highest_filled": {"eV": -0.38, "share_near_the_defect": 0.09}, "lowest_empty": {"eV": 0.97, "share_near_the_defect": 0.34}}}, "over_the_lowest_form_eV": {"r²SCAN": 0.0}}, {"form": "B", "B": {"height_A": 0.65, "neighbours_A": {"Si": [1.9, 2.01, 2.02, 2.08]}, "next_atom_beyond_those_A": 3.39, "Voronoi_volume_A3": 15.5, "from_the_nearest_Si_site_A": 0.84}, "Si_atom_farthest_off_a_site": {"height_A": 0.27, "neighbours_A": {"B": [1.9]}, "next_atom_beyond_those_A": 2.35, "Voronoi_volume_A3": 19.6, "from_the_nearest_Si_site_A": 1.2}, "B_to_that_A": 1.9, "host_atoms_well_off_their_sites": 1, "levels": {"r²SCAN": {"highest_filled": {"eV": -0.4, "share_near_the_defect": 0.02}, "lowest_empty": {"eV": 0.12, "share_near_the_defect": 0.42}}, "HSE06": {"highest_filled": {"eV": -0.4, "share_near_the_defect": 0.02}, "lowest_empty": {"eV": 0.4, "share_near_the_defect": 0.45}}}, "over_the_lowest_form_eV": {"r²SCAN": 0.03}}, {"form": "C", "B": {"height_A": 0.98, "neighbours_A": {"Si": [2.05, 2.06, 2.1, 2.21, 2.37]}, "next_atom_beyond_those_A": 3.45, "Voronoi_volume_A3": 14.3, "from_the_nearest_Si_site_A": 0.05}, "Si_atom_farthest_off_a_site": {"height_A": 0.38, "neighbours_A": {"B": [2.05], "Si": [2.46, 2.46, 2.59, 2.6, 2.61, 2.73]}, "next_atom_beyond_those_A": 3.28, "Voronoi_volume_A3": 16.9, "from_the_nearest_Si_site_A": 2.05}, "B_to_that_A": 2.05, "host_atoms_well_off_their_sites": 1, "levels": {"r²SCAN": {"highest_filled": {"eV": -0.4, "share_near_the_defect": 0.01}, "lowest_empty": {"eV": 0.5, "share_near_the_defect": 0.39}}}, "over_the_lowest_form_eV": {"r²SCAN": 0.09}}, {"form": "D", "B": {"height_A": 0.94, "neighbours_A": {"Si": [1.88, 1.96, 2.05]}, "next_atom_beyond_those_A": 3.09, "Voronoi_volume_A3": 17.1, "from_the_nearest_Si_site_A": 1.13}, "host_atoms_well_off_their_sites": 1, "levels": {"r²SCAN": {"highest_filled": {"eV": -0.4, "share_near_the_defect": 0.02}, "lowest_empty": {"eV": 0.42, "share_near_the_defect": 0.42}}}, "over_the_lowest_form_eV": {"r²SCAN": 0.38}}, {"form": "E", "B": {"height_A": 0.67, "neighbours_A": {"Si": [2.05, 2.06, 2.07, 2.27]}, "next_atom_beyond_those_A": 3.08, "Voronoi_volume_A3": 16.3, "from_the_nearest_Si_site_A": 1.54}, "levels": {"r²SCAN": {"highest_filled": {"eV": -0.4, "share_near_the_defect": 0.02}, "lowest_empty": {"eV": 0.24, "share_near_the_defect": 0.51}}}, "over_the_lowest_form_eV": {"r²SCAN": 0.39}}, {"form": "F", "B": {"height_A": 0.73, "neighbours_A": {"Si": [1.88, 1.91, 1.96]}, "next_atom_beyond_those_A": 3.25, "Voronoi_volume_A3": 18.8, "from_the_nearest_Si_site_A": 1.14}, "host_atoms_well_off_their_sites": 1, "levels": {"r²SCAN": {"highest_filled": {"eV": -0.41, "share_near_the_defect": 0.02}, "lowest_empty": {"eV": 0.37, "share_near_the_defect": 0.35}}}, "over_the_lowest_form_eV": {"r²SCAN": 0.54}}, {"form": "G", "B": {"height_A": 1.32, "neighbours_A": {"Si": [1.91, 1.98, 2.05, 2.08]}, "next_atom_beyond_those_A": 3.11, "Voronoi_volume_A3": 16.1, "from_the_nearest_Si_site_A": 1.62}, "levels": {"r²SCAN": {"highest_filled": {"eV": -0.32, "share_near_the_defect": 0.26}, "lowest_empty": {"eV": 0.26, "share_near_the_defect": 0.41}}}, "over_the_lowest_form_eV": {"r²SCAN": 0.72}}, {"form": "H", "B": {"height_A": 1.17, "neighbours_A": {"Si": [2.02, 2.05, 2.07, 2.1]}, "next_atom_beyond_those_A": 2.94, "Voronoi_volume_A3": 17.1, "from_the_nearest_Si_site_A": 1.83, "moment_muB": -0.1}, "levels": {"r²SCAN": {"highest_filled": {"eV": -0.23, "share_near_the_defect": 0.38}, "lowest_empty": {"eV": 0.19, "share_near_the_defect": 0.44}}}, "over_the_lowest_form_eV": {"r²SCAN": 0.73}}], "main_hops": [{"hop": 1, "between_forms": ["one that isn't listed", "one that isn't listed"], "atoms_that_move_A": [["B", 1.87], ["Si", 1.28]], "B_at_the_top": {"height_A": 0.63, "neighbours_A": {"Si": [1.94, 1.95, 1.98, 2.41, 2.45]}, "next_atom_beyond_those_A": 3.38, "Voronoi_volume_A3": 15.3}, "levels": {"r²SCAN": {"highest_filled": {"eV": -0.33, "share_near_the_defect": 0.27}, "lowest_empty": {"eV": 0.58, "share_near_the_defect": 0.48}}}, "top_over_the_lowest_form_eV": {"r²SCAN": 0.83}}, {"hop": 2, "between_forms": ["E", "one that isn't listed"], "atoms_that_move_A": [["B", 1.36], ["Si", 0.89]], "B_at_the_top": {"height_A": 1.39, "neighbours_A": {"Si": [1.92, 1.95, 2.2]}, "next_atom_beyond_those_A": 2.76, "Voronoi_volume_A3": 17.1}, "levels": {"r²SCAN": {"highest_filled": {"eV": -0.41, "share_near_the_defect": 0.01}, "lowest_empty": {"eV": 0.49, "share_near_the_defect": 0.49}}}, "top_over_the_lowest_form_eV": {"r²SCAN": 0.84}}, {"hop": 3, "between_forms": ["H", "G"], "atoms_that_move_A": [["B", 1.48]], "B_at_the_top": {"height_A": 1.23, "neighbours_A": {"Si": [2.09, 2.09, 2.13, 2.3, 2.42, 2.49]}, "next_atom_beyond_those_A": 3.63, "Voronoi_volume_A3": 16.4}, "levels": {"r²SCAN": {"highest_filled": {"eV": -0.18, "share_near_the_defect": 0.37}, "lowest_empty": {"eV": 0.34, "share_near_the_defect": 0.4}}, "HSE06": {"highest_filled": {"eV": -0.15, "share_near_the_defect": 0.39}, "lowest_empty": {"eV": 0.7, "share_near_the_defect": 0.4}}}, "top_over_its_two_ends_eV": {"r²SCAN": [0.14, 0.15]}, "top_over_the_lowest_form_eV": {"r²SCAN": 0.87}}, {"hop": 4, "between_forms": ["G", "F"], "atoms_that_move_A": [["B", 0.92]], "B_at_the_top": {"height_A": 1.05, "neighbours_A": {"Si": [1.87, 1.94, 1.97]}, "next_atom_beyond_those_A": 2.5, "Voronoi_volume_A3": 17.3}, "levels": {"r²SCAN": {"highest_filled": {"eV": -0.3, "share_near_the_defect": 0.27}, "lowest_empty": {"eV": 0.38, "share_near_the_defect": 0.37}}, "HSE06": {"highest_filled": {"eV": -0.3, "share_near_the_defect": 0.27}, "lowest_empty": {"eV": 0.73, "share_near_the_defect": 0.37}}}, "top_over_its_two_ends_eV": {"r²SCAN": [0.16, 0.34]}, "top_over_the_lowest_form_eV": {"r²SCAN": 0.87}}, {"hop": 5, "between_forms": ["E", "D"], "atoms_that_move_A": [["B", 2.63]], "B_at_the_top": {"height_A": 0.41, "neighbours_A": {"Si": [2.06, 2.08, 2.15, 2.2, 2.34]}, "next_atom_beyond_those_A": 3.35, "Voronoi_volume_A3": 14.4}, "levels": {"r²SCAN": {"highest_filled": {"eV": -0.25, "share_near_the_defect": 0.38}, "lowest_empty": {"eV": 0.26, "share_near_the_defect": 0.55}}, "HSE06": {"highest_filled": {"eV": -0.24, "share_near_the_defect": 0.39}, "lowest_empty": {"eV": 0.59, "share_near_the_defect": 0.57}}}, "top_over_its_two_ends_eV": {"r²SCAN": [0.65, 0.66]}, "top_over_the_lowest_form_eV": {"r²SCAN": 1.04}}], "lowest_route_along_[001]": {"hops_in_a_repeat": 6, "repeat_A": {"[001]": 5.44, "[1-50]": 0.0}, "highest_hop": 5, "migration_barrier_eV": {"r²SCAN": 1.04, "HSE06": 1.06, "DD-PBE0": 0.99, "PBEsol": 0.94}}, "lowest_route_along_[1-50]": {"hops_in_a_repeat": 20, "repeat_A": {"[001]": 0.0, "[1-50]": 13.88}, "highest_hop": 4, "migration_barrier_eV": {"r²SCAN": 0.87, "HSE06": 0.93, "DD-PBE0": 0.87, "PBEsol": 0.86}}}], "result": {"in the perfect crystal": {"migration_barrier_eV": {"r²SCAN": 0.74, "HSE06": 0.76, "DD-PBE0": 0.82, "PBEsol": 1.13}}, "along [001]": {"migration_barrier_eV": {"r²SCAN": 1.04, "HSE06": 1.06, "DD-PBE0": 0.99, "PBEsol": 0.94}}, "along [1-50]": {"migration_barrier_eV": {"r²SCAN": 0.87, "HSE06": 0.93, "DD-PBE0": 0.87, "PBEsol": 0.86}}, "easiest_direction_less_the_perfect_crystal_eV": {"r²SCAN": 0.14, "HSE06": 0.17, "DD-PBE0": 0.05, "PBEsol": -0.27}, "agreement": "The methods disagree on the sign. In PBEsol the migration barrier is lower along the boundary. In r²SCAN and HSE06 the migration barrier is higher along the boundary. In DD-PBE0 the difference is within 0.05 eV of zero. They span 0.44 eV, or 163% of the largest. A charged cell gives no segregation energy, so this doesn't say whether the boundary carries more or less than the crystal. A barrier can be higher only because the defect is bound.", "log10_rates": {"about": "The common logarithm of (kT/h) exp(−E/kT), per second, with that migration barrier as E. The prefactor is assumed, and entropies and correlation are left out, so it may be off by a few powers of ten. It's for a defect that is already there.", "at_400_C": {"easiest direction": {"r²SCAN": 6.6, "HSE06": 6.2, "DD-PBE0": 6.6, "PBEsol": 6.7, "spread": 0.5}, "perfect crystal": {"r²SCAN": 7.6, "HSE06": 7.5, "DD-PBE0": 7.0, "PBEsol": 4.7, "spread": 2.9}}, "at_1000_C": {"easiest direction": {"r²SCAN": 10.0, "HSE06": 9.7, "DD-PBE0": 10.0, "PBEsol": 10.0, "spread": 0.3}, "perfect crystal": {"r²SCAN": 10.5, "HSE06": 10.4, "DD-PBE0": 10.2, "PBEsol": 9.0, "spread": 1.5}}}}, "structures": {"of": "B as an interstitial, or on a site beside an interstitial Si atom, at the boundary, relaxed in r²SCAN", "cell_A": [[10.8885, 0.0, 0.0], [5.4442, 13.8801, 0.0], [0.0, 0.0, 31.4618]], "boundary_at_z_A": 15.73, "symbols": "Si Si Si Si Si Si Si Si Si Si Si Si Si Si Si Si Si Si Si Si Si Si Si Si Si Si Si Si Si Si Si Si Si Si Si Si Si Si Si Si Si Si Si Si Si Si Si Si Si Si Si Si Si Si Si Si Si Si Si Si Si Si Si Si Si Si Si Si Si Si Si Si Si Si Si Si Si Si Si Si Si Si Si Si Si Si Si Si Si Si Si Si Si Si Si Si Si Si Si Si Si Si Si Si Si Si Si Si Si Si Si Si Si Si Si Si Si Si Si Si Si Si Si Si Si Si Si Si Si Si Si Si Si Si Si Si Si Si Si Si Si Si Si Si Si Si Si Si Si Si Si Si Si Si Si Si Si Si Si Si Si Si Si Si Si Si Si Si Si Si Si Si Si Si Si Si Si Si Si Si Si Si Si Si Si Si Si Si Si Si Si Si Si Si Si Si Si Si Si Si Si Si Si Si Si Si Si Si Si Si Si Si Si Si Si Si Si Si Si Si Si Si Si Si Si Si Si Si Si Si Si Si B", "lowest_form_A": [[5.05, 6.43, 0.22], [0.36, 10.15, 0.28], [4.03, 8.54, 0.52], [3.3, 4.96, 0.94], [0.46, 2.3, 1.01], [1.53, 6.3, 1.74], [2.56, 12.92, 1.99], [0.16, 5.98, 29.47], [1.19, 13.24, 29.72], [2.26, 9.24, 30.45], [4.87, 11.9, 30.52], [4.14, 1.6, 30.94], [2.37, 3.21, 31.18], [3.12, 13.37, 31.24], [10.49, 6.43, 0.22], [5.8, 10.15, 0.28], [9.47, 8.54, 0.52], [8.74, 4.96, 0.94], [5.91, 2.3, 1.01], [6.97, 6.3, 1.74], [8.01, 12.92, 1.99], [5.6, 5.98, 29.47], [6.64, 13.24, 29.72], [7.7, 9.24, 30.45], [10.32, 11.9, 30.52], [9.58, 1.6, 30.94], [7.81, 3.21, 31.18], [8.56, 13.37, 31.24], [0.86, 11.2, 2.31], [4.54, 3.69, 2.41], [2.96, 8.03, 2.61], [1.58, 1.04, 2.75], [4.43, 12.28, 3.32], [0.36, 5.31, 3.49], [1.78, 9.68, 3.83], [3.04, 2.58, 3.84], [4.37, 6.99, 4.3], [0.25, 0.06, 4.42], [3.15, 11.18, 4.99], [1.76, 4.23, 4.98], [0.33, 8.59, 5.36], [4.36, 1.6, 5.53], [1.7, 12.82, 5.95], [3.07, 5.91, 5.96], [0.33, 3.2, 6.56], [4.49, 10.13, 6.57], [1.68, 7.51, 6.99], [3.04, 0.5, 7.1], [4.42, 4.85, 7.56], [0.37, 11.78, 7.61], [3.08, 9.06, 8.12], [1.7, 2.1, 8.15], [0.3, 6.47, 8.6], [4.41, 13.33, 8.72], [1.77, 10.7, 9.16], [3.05, 3.75, 9.15], [0.35, 1.04, 9.75], [4.41, 8.02, 9.79], [1.63, 5.36, 10.15], [3.06, 12.26, 10.36], [4.45, 2.73, 10.75], [0.42, 9.65, 10.74], [2.94, 6.88, 11.31], [1.65, 13.85, 11.44], [0.2, 4.39, 11.74], [4.5, 11.18, 11.91], [3.08, 1.68, 12.31], [1.7, 8.56, 12.4], [4.24, 5.87, 12.98], [0.25, 12.8, 13.11], [1.66, 3.33, 13.18], [3.58, 9.63, 13.42], [5.25, 7.88, 13.74], [4.29, 0.64, 14.01], [3.26, 4.6, 14.86], [0.75, 1.88, 14.88], [1.33, 12.29, 15.21], [3.09, 10.66, 15.45], [2.42, 0.38, 15.55], [0.36, 7.47, 15.95], [5.17, 3.73, 16.1], [1.45, 5.41, 16.33], [2.15, 8.9, 16.68], [4.99, 11.57, 16.76], [3.94, 7.59, 17.49], [2.93, 0.95, 17.74], [4.62, 2.66, 18.09], [0.92, 10.19, 18.15], [2.56, 5.86, 18.4], [3.89, 12.85, 18.48], [1.06, 1.6, 19.05], [5.1, 8.59, 19.24], [3.7, 4.19, 19.6], [2.41, 11.31, 19.59], [1.09, 6.9, 20.05], [5.21, 13.83, 20.15], [2.31, 2.69, 20.73], [3.7, 9.67, 20.73], [5.13, 5.31, 21.12], [1.09, 12.27, 21.28], [3.76, 1.06, 21.69], [2.38, 7.99, 21.71], [5.12, 10.7, 22.31], [0.96, 3.74, 22.31], [3.77, 6.39, 22.75], [2.42, 13.38, 22.84], [1.03, 9.04, 23.31], [5.09, 2.11, 23.34], [2.36, 4.83, 23.86], [3.75, 11.78, 23.9], [5.13, 7.44, 24.36], [1.05, 0.55, 24.46], [3.68, 3.19, 24.89], [2.39, 10.13, 24.9], [5.1, 12.84, 25.5], [1.03, 5.87, 25.52], [3.8, 8.54, 25.93], [2.39, 1.64, 26.1], [0.96, 11.16, 26.48], [5.02, 4.24, 26.48], [2.47, 7.0, 27.05], [3.8, 0.04, 27.17], [5.12, 9.51, 27.62], [0.94, 2.73, 27.63], [2.36, 12.25, 27.98], [3.74, 5.34, 28.14], [1.14, 7.98, 28.71], [5.21, 1.09, 28.85], [3.62, 10.63, 29.05], [1.86, 4.26, 29.15], [6.31, 11.2, 2.31], [9.99, 3.7, 2.41], [8.4, 8.03, 2.61], [7.02, 1.04, 2.75], [9.87, 12.28, 3.32], [5.8, 5.31, 3.49], [7.23, 9.67, 3.84], [8.49, 2.58, 3.85], [9.81, 6.99, 4.29], [5.7, 0.06, 4.41], [8.6, 11.19, 4.98], [7.2, 4.23, 4.98], [5.78, 8.58, 5.37], [9.81, 1.6, 5.54], [7.14, 12.82, 5.95], [8.51, 5.91, 5.95], [5.76, 3.2, 6.55], [9.93, 10.14, 6.57], [7.12, 7.51, 7.01], [8.47, 0.5, 7.11], [9.85, 4.85, 7.55], [5.81, 11.77, 7.61], [8.53, 9.07, 8.12], [7.1, 2.1, 8.14], [5.75, 6.46, 8.62], [9.85, 13.34, 8.73], [7.2, 10.71, 9.17], [8.45, 3.76, 9.11], [5.78, 1.05, 9.78], [9.86, 8.02, 9.77], [7.07, 5.35, 10.18], [8.5, 12.27, 10.37], [9.86, 2.71, 10.66], [5.86, 9.66, 10.76], [8.39, 6.91, 11.29], [7.09, 13.88, 11.45], [5.74, 4.37, 11.87], [9.94, 11.16, 11.9], [8.53, 1.66, 12.23], [7.12, 8.54, 12.41], [9.72, 5.93, 12.94], [5.69, 12.83, 13.14], [7.24, 3.26, 13.3], [9.02, 9.61, 13.41], [10.72, 7.9, 13.72], [9.72, 0.72, 14.0], [8.58, 4.69, 14.66], [6.04, 1.99, 14.81], [6.76, 12.22, 15.21], [8.54, 10.64, 15.45], [7.8, 0.53, 15.52], [5.84, 7.46, 15.96], [10.47, 3.8, 15.95], [6.89, 5.37, 16.27], [7.6, 8.91, 16.69], [10.44, 11.58, 16.75], [9.37, 7.59, 17.5], [8.36, 0.98, 17.72], [10.09, 2.69, 18.01], [6.36, 10.19, 18.16], [7.96, 5.86, 18.36], [9.34, 12.82, 18.5], [6.5, 1.59, 19.08], [10.54, 8.58, 19.24], [9.14, 4.21, 19.55], [7.86, 11.3, 19.6], [6.54, 6.9, 20.04], [10.67, 13.81, 20.16], [7.77, 2.7, 20.72], [9.14, 9.66, 20.74], [10.57, 5.3, 21.1], [6.53, 12.29, 21.28], [9.21, 1.06, 21.69], [7.82, 7.98, 21.71], [10.56, 10.69, 22.31], [6.42, 3.75, 22.31], [9.22, 6.38, 22.74], [7.86, 13.38, 22.84], [6.47, 9.04, 23.31], [10.53, 2.11, 23.35], [7.81, 4.83, 23.86], [9.19, 11.78, 23.9], [10.58, 7.43, 24.36], [6.49, 0.55, 24.46], [9.12, 3.19, 24.9], [7.83, 10.13, 24.9], [10.54, 12.84, 25.5], [6.47, 5.87, 25.52], [9.24, 8.54, 25.93], [7.83, 1.63, 26.1], [6.41, 11.16, 26.48], [10.46, 4.24, 26.48], [7.92, 7.0, 27.05], [9.25, 0.04, 27.17], [10.56, 9.51, 27.61], [6.38, 2.73, 27.63], [7.8, 12.25, 27.97], [9.18, 5.34, 28.14], [6.59, 7.98, 28.71], [10.66, 1.09, 28.85], [9.07, 10.63, 29.05], [7.3, 4.26, 29.15], [1.43, 3.76, 15.1]], "top_of_the_easiest_route_A": [[5.05, 6.43, 0.22], [0.36, 10.15, 0.28], [4.03, 8.54, 0.52], [3.3, 4.96, 0.94], [0.46, 2.3, 1.01], [1.53, 6.3, 1.74], [2.56, 12.92, 1.99], [0.16, 5.98, 29.47], [1.19, 13.24, 29.72], [2.26, 9.24, 30.45], [4.87, 11.9, 30.52], [4.14, 1.6, 30.94], [2.37, 3.21, 31.18], [3.12, 13.37, 31.24], [10.49, 6.43, 0.22], [5.8, 10.15, 0.28], [9.47, 8.54, 0.52], [8.74, 4.96, 0.94], [5.91, 2.3, 1.01], [6.97, 6.3, 1.74], [8.01, 12.92, 1.99], [5.6, 5.98, 29.47], [6.64, 13.24, 29.72], [7.7, 9.24, 30.45], [10.32, 11.9, 30.52], [9.58, 1.6, 30.94], [7.81, 3.21, 31.18], [8.56, 13.37, 31.24], [0.87, 11.19, 2.31], [4.55, 3.7, 2.41], [2.96, 8.03, 2.61], [1.58, 1.04, 2.75], [4.43, 12.29, 3.32], [0.37, 5.31, 3.49], [1.79, 9.67, 3.84], [3.06, 2.58, 3.85], [4.38, 6.99, 4.3], [0.26, 0.06, 4.42], [3.16, 11.19, 4.98], [1.77, 4.23, 4.98], [0.35, 8.58, 5.37], [4.39, 1.61, 5.54], [1.71, 12.83, 5.95], [3.08, 5.9, 5.96], [0.36, 3.2, 6.57], [4.51, 10.14, 6.57], [1.7, 7.49, 7.01], [3.05, 0.51, 7.1], [4.44, 4.85, 7.57], [0.38, 11.79, 7.6], [3.11, 9.06, 8.11], [1.72, 2.11, 8.16], [0.33, 6.44, 8.64], [4.42, 13.35, 8.72], [1.79, 10.7, 9.14], [3.08, 3.76, 9.16], [0.37, 1.06, 9.77], [4.44, 8.02, 9.77], [1.67, 5.34, 10.22], [3.08, 12.26, 10.34], [4.44, 2.74, 10.79], [0.45, 9.66, 10.73], [3.0, 6.9, 11.3], [1.68, 13.85, 11.42], [0.35, 4.38, 11.92], [4.51, 11.16, 11.88], [3.01, 1.7, 12.32], [1.73, 8.56, 12.38], [4.38, 5.93, 12.94], [0.27, 12.8, 13.08], [1.75, 3.31, 13.53], [3.6, 9.64, 13.41], [5.31, 7.94, 13.73], [4.31, 0.65, 13.94], [3.31, 4.71, 14.7], [0.59, 1.74, 15.01], [1.29, 12.27, 15.19], [3.1, 10.71, 15.42], [2.49, 0.39, 15.48], [0.43, 7.59, 15.92], [5.14, 3.75, 16.03], [1.62, 5.59, 16.16], [2.2, 8.98, 16.68], [5.0, 11.57, 16.74], [3.95, 7.61, 17.47], [2.94, 0.94, 17.69], [4.58, 2.7, 18.04], [0.91, 10.2, 18.17], [2.51, 5.9, 18.35], [3.86, 12.74, 18.51], [1.05, 1.63, 18.95], [5.1, 8.58, 19.23], [3.65, 4.22, 19.56], [2.39, 11.27, 19.64], [1.07, 6.9, 20.03], [5.17, 13.86, 20.09], [2.27, 2.7, 20.68], [3.68, 9.63, 20.75], [5.1, 5.31, 21.1], [1.06, 12.28, 21.3], [3.7, 1.07, 21.7], [2.36, 7.96, 21.72], [5.1, 10.7, 22.3], [0.94, 3.74, 22.29], [3.76, 6.38, 22.74], [2.4, 13.39, 22.84], [1.01, 9.03, 23.31], [5.05, 2.11, 23.34], [2.34, 4.82, 23.85], [3.73, 11.78, 23.9], [5.12, 7.44, 24.35], [1.01, 0.55, 24.47], [3.66, 3.19, 24.9], [2.37, 10.13, 24.9], [5.08, 12.84, 25.51], [1.01, 5.86, 25.51], [3.78, 8.54, 25.92], [2.37, 1.63, 26.1], [0.95, 11.16, 26.48], [5.0, 4.24, 26.48], [2.46, 6.99, 27.04], [3.79, 0.04, 27.16], [5.11, 9.51, 27.61], [0.93, 2.73, 27.63], [2.35, 12.24, 27.97], [3.73, 5.34, 28.14], [1.14, 7.98, 28.71], [5.2, 1.08, 28.85], [3.62, 10.64, 29.05], [1.86, 4.25, 29.15], [6.31, 11.2, 2.31], [9.99, 3.7, 2.42], [8.41, 8.02, 2.61], [7.03, 1.04, 2.75], [9.88, 12.29, 3.32], [5.82, 5.31, 3.49], [7.24, 9.68, 3.83], [8.5, 2.58, 3.85], [9.82, 6.99, 4.3], [5.7, 0.06, 4.41], [8.61, 11.19, 4.98], [7.22, 4.23, 4.99], [5.8, 8.58, 5.36], [9.82, 1.61, 5.54], [7.16, 12.82, 5.94], [8.53, 5.91, 5.97], [5.8, 3.2, 6.57], [9.95, 10.15, 6.56], [7.14, 7.51, 7.0], [8.48, 0.51, 7.12], [9.89, 4.85, 7.57], [5.83, 11.78, 7.6], [8.55, 9.08, 8.11], [7.14, 2.12, 8.19], [5.78, 6.46, 8.61], [9.86, 13.35, 8.72], [7.23, 10.71, 9.15], [8.54, 3.76, 9.17], [5.78, 1.06, 9.8], [9.88, 8.03, 9.76], [7.12, 5.36, 10.17], [8.51, 12.28, 10.36], [9.96, 2.74, 10.76], [5.89, 9.66, 10.73], [8.42, 6.93, 11.28], [7.09, 13.86, 11.45], [5.81, 4.38, 11.86], [9.96, 11.17, 11.87], [8.57, 1.64, 12.26], [7.17, 8.58, 12.39], [9.76, 5.97, 12.93], [5.68, 12.78, 13.11], [7.3, 3.26, 13.3], [9.04, 9.66, 13.4], [10.74, 7.96, 13.7], [9.67, 0.59, 14.02], [8.66, 4.72, 14.64], [6.05, 1.99, 14.79], [6.76, 12.24, 15.2], [8.55, 10.66, 15.44], [7.74, 0.49, 15.53], [5.87, 7.46, 15.94], [10.8, 4.06, 15.74], [6.91, 5.36, 16.24], [7.62, 8.91, 16.68], [10.44, 11.58, 16.75], [9.4, 7.59, 17.46], [8.12, 0.74, 17.81], [9.72, 2.41, 18.17], [6.36, 10.18, 18.15], [7.96, 5.87, 18.33], [9.32, 12.82, 18.5], [6.37, 1.57, 19.13], [10.53, 8.58, 19.23], [9.08, 4.2, 19.55], [7.83, 11.31, 19.59], [6.53, 6.9, 20.03], [10.58, 13.8, 20.21], [7.7, 2.7, 20.72], [9.12, 9.66, 20.72], [10.54, 5.29, 21.08], [6.5, 12.31, 21.25], [9.18, 1.07, 21.67], [7.81, 7.98, 21.7], [10.54, 10.68, 22.31], [6.37, 3.75, 22.31], [9.2, 6.38, 22.73], [7.82, 13.38, 22.85], [6.46, 9.05, 23.29], [10.5, 2.11, 23.34], [7.78, 4.83, 23.85], [9.17, 11.78, 23.9], [10.56, 7.42, 24.36], [6.47, 0.56, 24.46], [9.1, 3.19, 24.89], [7.82, 10.13, 24.9], [10.52, 12.84, 25.5], [6.46, 5.88, 25.51], [9.23, 8.53, 25.92], [7.82, 1.64, 26.09], [6.4, 11.16, 26.48], [10.45, 4.24, 26.48], [7.91, 7.0, 27.05], [9.23, 0.04, 27.17], [10.55, 9.51, 27.61], [6.37, 2.73, 27.62], [7.8, 12.24, 27.97], [9.18, 5.34, 28.14], [6.58, 7.98, 28.71], [10.65, 1.08, 28.85], [9.06, 10.63, 29.05], [7.3, 4.25, 29.15], [10.99, 2.44, 16.78]]}, "run_times": ["search for forms and paths on the learned potential PET-MAD (233 atoms): 6,430 s on 16 vCPUs (AMD EPYC 9755).", "r²SCAN relaxations of forms, paths and saddles in the DFT code, 71 runs (233 atoms): 9 to 264 s each on one H100.", "search for forms and paths on the learned potential PET-MAD, 22 runs (217 to 233 atoms): 5 to 6,831 s each on 8 vCPUs (AMD EPYC, AMD EPYC 9755, Intel Xeon).", "r²SCAN single point, with a search for lower electronic states, in the DFT code, 19 runs (216 to 233 atoms): 214 to 3,182 s each on 8 vCPUs (AMD EPYC, AMD EPYC 9755).", "HSE06 stresses of the perfect crystal, for its lattice, in the DFT code (2 atoms): 7 s on 16 vCPUs (AMD EPYC).", "HSE06 single point, with a search for lower electronic states, in the DFT code, 9 runs (216 to 233 atoms): 24 to 32 s each on one H100.", "r²SCAN electronic permittivity of the perfect crystal (2 atoms): 3 s on 16 vCPUs (AMD EPYC).", "DD-PBE0 stresses of the perfect crystal, for its lattice, in the DFT code (2 atoms): 12 s on 16 vCPUs (AMD EPYC).", "DD-PBE0 single point, with a search for lower electronic states, in the DFT code, 7 runs (217 to 233 atoms): 27 to 35 s each on one H100.", "PBEsol stresses of the perfect crystal, for its lattice, in the DFT code (2 atoms): 3 s on 16 vCPUs (AMD EPYC).", "PBEsol single point, with a search for lower electronic states, in the DFT code, 8 runs (216 to 233 atoms): 182 to 696 s each on 8 vCPUs (AMD EPYC, AMD EPYC 9755, Intel Xeon).", "PBEsol single point, with a search for lower electronic states, in the DFT code, in which at least one calculation stopped for want of memory: 726 s on 8 vCPUs (AMD EPYC 9755).", "PBEsol single point, with a search for lower electronic states, in the DFT code (233 atoms): 15 s on one H100.", "DD-PBE0 single point, with a search for lower electronic states, in the DFT code, 2 runs (216 to 232 atoms): 28 to 31 s each on one H200.", "r²SCAN band edges of the perfect crystal (2 atoms): 3 s on 16 vCPUs (AMD EPYC).", "HSE06 band edges of the perfect crystal (2 atoms): 5 s on 16 vCPUs (AMD EPYC).", "DD-PBE0 band edges of the perfect crystal (2 atoms): 5 s on 16 vCPUs (AMD EPYC).", "PBEsol band edges of the perfect crystal (2 atoms): 3 s on 16 vCPUs (AMD EPYC).", "r²SCAN relaxations of forms, paths and saddles in the DFT code, 28 runs (217 atoms): 91 to 1,966 s each on 8 vCPUs (AMD EPYC, AMD EPYC 9755, Intel Xeon)."]}